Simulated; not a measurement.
{"formula": "Pd4GaSn2", "space_group": "P1", "property": "Bader charges", "method": {"name": "r²SCAN, with Bader's analysis of the density", "program": "our DFT code", "known_error": "In our tests on over 100 crystals, our DFT code's and VASP's mean charges of an element differed by 0.01 e in the median, and by about 0.3 e at most, in perchlorates, where our DFT code's match a calculation with all the electrons."}, "notes": ["Sites are numbered by element in the order of the structure's list, and are given only where an element's atoms differ by 0.05 e or more.", "A Bader charge is not an oxidation state: in a salt it's usually smaller, and in an alloy it also counts how the atoms share the space.", "Our own script averages the atoms' charges, and gives any maximum of the density on a bond between two like atoms of a non-metal or metalloid to those atoms.", "Electrons between the atoms, as in an electride, count as an atom's unless the density has a maximum there.", "The values leave out spin–orbit coupling."], "caution": "The crystal's structure or ground state is in some doubt; see the notes after the results.", "structure": {"cell": {"a": 5.761, "b": 6.944, "c": 7.135, "alpha": 107.21, "beta": 102.56, "gamma": 109.26}, "sites": [["Pd", "1a", 0, 0, 0], ["Pd", "1a", 0.115, 0.7571, 0.4277], ["Pd", "1a", 0.3719, 0.5979, 0.7351], ["Pd", "1a", 0.4043, 0.1898, 0.4245], ["Pd", "1a", 0.5331, 0.6212, 0.3769], ["Pd", "1a", 0.6028, 0.2167, 0.0818], ["Pd", "1a", 0.8217, 0.0392, 0.3755], ["Pd", "1a", 1.0575, 0.447, 0.9809], ["Ga", "1a", 0.3458, 0.8551, 0.1173], ["Ga", "1a", 1.0873, 0.3564, 0.3098], ["Sn", "1a", 0.2194, 0.1709, 0.7434], ["Sn", "1a", 0.6276, 0.0036, 0.6942], ["Sn", "1a", 0.725, 0.6382, 0.0734], ["Sn", "1a", 0.8616, 0.5506, 0.6462]], "relaxed_in": "r²SCAN", "starting_structure": "a calculated one from the Alexandria database"}, "values": {"mean_charges_e": {"Pd": -0.44, "Ga": 0.55, "Sn": 0.61}, "charges_of_unlike_sites_e": {"Pd1": -0.45, "Pd2": -0.42, "Pd3": -0.46, "Pd4": -0.43, "Pd5": -0.42, "Pd6": -0.39, "Pd7": -0.47, "Pd8": -0.5, "Sn1": 0.59, "Sn2": 0.6, "Sn3": 0.65, "Sn4": 0.61}, "mean_basin_volumes_Å3": {"Pd": 17.9, "Ga": 12.7, "Sn": 18.1}}, "ground_state": {"method": "r²SCAN", "program": "our DFT code", "energy_above_hull_meV_per_atom": 86, "magnetic_order": "none"}, "notes_on_the_results": {"notes": ["The remaining notes are on the crystal's structure and ground state.", "The crystal's relaxation moved far from the starting structure."]}, "run_times": {"this_property": ["Our DFT code, r²SCAN single point with Bader charges (14 atoms, 392 k-points): 1.7 min on 16 vCPUs (Intel Xeon)."]}}